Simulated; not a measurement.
{"formula": "YMgAgAu", "space_group": "F-43m", "property": "orbital make-up of the electronic states", "method": {"name": "r²SCAN, with Löwdin's projections of the states", "program": "our DFT code", "known_error": "In our tests on 61 crystals, our DFT code and VASP agreed within 0.05 eV on a centre and 1 point on a share nine times in ten, but another choice of orbitals often changes a share by 10 to 60% of itself, and typically moves a centre by 0.1 eV, or by 0.3 for an early metal's d and 0.7 for a metal's p."}, "notes": ["Our DFT code projects the states on free atoms' orbitals, made orthogonal by Löwdin's method, and our own script averages over energy, so counts and shares are approximate.", "A shell's centre is the mean energy of the middle 80% of its filled states, over all its element's atoms, and its marks are the means around their 10% and 90% points. Its count includes its share of the bonds, so a formally empty shell has one too.", "Energies are from the Fermi level, and states are counted down to −12 eV, or −17 for Y 4d. A shell may have gaps between its marks, so its centre is a mean and needn't be a level. Weight in a distant band can pull a mark far out, and the centre too.", "Densities of states are of both spins, and are converged to about 5%, except beside narrow peaks and in dips. Those at the Fermi level are averaged over about 0.1 eV, so beside a steep edge they take in its tail.", "The d shell of Y is wide enough to take in part of the neighbours' states, so its weight in the filled states and at the Fermi level can be too high.", "These states are calculated without spin–orbit coupling, which would split Au 5d."], "caution": "Some of these results are doubtful; see the notes after them.", "structure": {"cell": {"a": 6.919}, "sites": [["Y", "4a", 0, 0, 0], ["Mg", "4b", 0.5, 0.5, 0.5], ["Ag", "4c", 0.25, 0.25, 0.25], ["Au", "4d", 0.75, 0.75, 0.75]], "relaxed_in": "r²SCAN", "starting_structure": "a calculated one from the Alexandria database"}, "values": {"filled_shells": {"Y 4d": {"electrons_per_atom": 2.5, "centre_eV": -2.31, "lower_mark_eV": -5.6, "upper_mark_eV": -0.2}, "Ag 4d": {"electrons_per_atom": 9.8, "centre_eV": -5.24, "lower_mark_eV": -5.8, "upper_mark_eV": -4.4}, "Au 5d": {"electrons_per_atom": 9.7, "centre_eV": -4.88, "lower_mark_eV": -5.6, "upper_mark_eV": -4.2}}, "states_at_the_fermi_level_per_eV_per_atom": 0.54, "mean_states_per_eV_per_atom_in_ranges_from_the_fermi_level": {"−1.5 to 0 eV": 0.43, "−0.3 to 0 eV": 0.59, "0 to 0.3 eV": 0.57, "0 to 1.5 eV": 0.36}, "shares_at_the_fermi_level_percent": {"Y 4d": 54, "Au 5d": 3, "Ag 4d": 3, "the rest": 40}, "states_at_the_fermi_level_per_eV_per_atom_of_its_element": {"Y 4d": 1.18, "Ag 4d": 0.055, "Au 5d": 0.074}}, "ground_state": {"method": "r²SCAN", "program": "our DFT code", "energy_above_hull_meV_per_atom": 19, "magnetic_order": "none"}, "notes_on_the_results": {"notes": ["Within 1.5 eV of the Fermi level the density of states, per eV and atom and averaged over about 0.1 eV, is highest (0.67) at −0.30 eV. It stays above half of that from −0.88 to +0.58 eV. Within 1.5 eV of the Fermi level it is lowest (0.21) at +0.95 eV.", "The rest of the states lies in shells that aren't named, such as most elements' outer s, or in no orbital, as between the atoms. At the Fermi level it is so large that the named shells are a poor description. Most metals' empty p shells aren't projected on, so their neighbours' counts and shares take in part of that weight."]}, "run_times": {"this_property": ["Our DFT code, r²SCAN single point with density of states (4 atoms, 9×9×9 k-mesh, 17×17×17 k-mesh for the density of states): 20 s on 4 vCPUs (AMD EPYC)."]}}